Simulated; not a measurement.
{"formula": "TmZn3P3", "space_group": "P6_3/mmc", "property": "relaxed structure and formation energy", "method": {"name": "r²SCAN", "program": "our DFT code", "known_error": "On compounds of trivalent lanthanides with 4f in the core in our tests, it missed measured volumes by 1.5% and five formation enthalpies by 0.1 eV per atom on average. Its competing phases and elements may have used any of our builds. Put on one zero, their energies agreed within 0.13 meV per atom in nine of ten, but about one magnetic run in fifty ended in another state."}, "notes": ["A learned potential took the relaxation's first steps, and DFT finished it. No distortion of lower symmetry was looked for, except any that an order of spins or orbitals brings, so the crystal may be unstable against one.", "The hull is built from a list of measured and predicted phases of these elements, in the same method. Most of those were relaxed by a learned potential and then loosely by DFT, which in a few left the potential's cell as it was.", "A label such as Zn1 counts that element's sites, in the structure's order.", "Our list of phases has no other structure of this formula, so none was compared.", "Tm is calculated as trivalent, with its 4f electrons held in the core, so their moment and levels are left out. Its PAW file is pslibrary's, regenerated with an added f projector that was set by agreement with VASP.", "Holding 4f in the core leaves false steps in formation energy from one lanthanide to the next. The energy above the hull mostly cancels these steps. A frozen 4f shell overstates the lanthanides' contraction. In our r²SCAN tests against measured cells, insulators' volumes were typically 2% too large with Pr or Nd and 1 to 2% too small with Dy to Tm, against 0.5% too large with Y, La or Lu. Tm's empty 4f level may really lie below the conduction band, and narrow the gap."], "caution": "Some of these results are doubtful; see the notes after them.", "values": {"formation_energy_eV_per_atom": -0.743, "energy_above_hull_meV_per_atom": 0, "band_gap_eV": 0.52, "gap_is_direct": false, "least_direct_gap_eV": 1.58, "density_g_per_cm3": 5.72, "volume_Å3_per_atom": 19.0, "magnetic_order_without_4f_moments": "none", "dimensions_of_bonding": 3, "is_polar": false, "nearest_neighbours_Å": {"Zn–P": 2.28, "Tm–P": 2.8}, "neighbours": {"Tm": "6 P at 2.80 Å [TmP₆ octahedron]", "Zn1": "3 P at 2.28 Å [ZnP₃ trigonal plane]", "Zn2": "4 P (1 at 2.39 and 3 at 2.45 Å) [ZnP₄ tetrahedron]", "P1": "5 Zn (3 at 2.28 and 2 at 2.39 Å)", "P2": "3 Zn at 2.45 Å and 3 Tm at 2.80 Å"}, "shortest_distances_of_other_pairs_Å": {"Zn–Zn": 3.31, "Tm–Zn": 3.4, "Tm–Tm": 3.95}, "lowest_mixture_of_other_formulas": [{"formula": "Zn3P2", "space_group": "P4_2/nmc", "share_of_atoms": 0.714, "formation_energy_eV_per_atom": -0.277, "structure_is_from": "the Materials Project"}, {"formula": "TmP", "space_group": "Fm-3m", "share_of_atoms": 0.286, "formation_energy_eV_per_atom": -1.869, "structure_is_from": "the Materials Project"}], "energy_above_that_mixture_meV_per_atom": -12}, "structure": {"cell": {"a": 3.95, "c": 19.681}, "sites": [["Tm", "2a", 0, 0, 0], ["Zn", "2c", "1/3", "2/3", 0.25], ["Zn", "4f", "1/3", "2/3", 0.6283], ["P", "2d", "1/3", "2/3", 0.75], ["P", "4f", "1/3", "2/3", 0.083]], "relaxed_in": "r²SCAN", "before_relaxation": {"source": "a guess, made by putting other elements into another crystal's structure, and relaxing or resizing it with learned potentials", "space_group": "P6_3/mmc", "cell": {"a": 3.968, "c": 19.717}, "sites": [["Tm", "2a", 0, 0, 0], ["Zn", "2c", "1/3", "2/3", 0.25], ["Zn", "4f", "1/3", "2/3", 0.6276], ["P", "2d", "1/3", "2/3", 0.75], ["P", "4f", "1/3", "2/3", 0.0824]]}}, "notes_on_the_results": {"notes": ["With a gap as narrow as this crystal's, r²SCAN can put the wrong valley lowest, as it does in Ge.", "Through its 6 P, Tm shares edges with 6 Tm and 6 Zn, and corners with 6 Zn. Through its 3 P, Zn1 shares corners with 12 Zn (Zn–P–Zn 90 to 120°). Through its 4 P, Zn2 shares edges with 3 Tm, and corners with 3 Tm and 10 Zn (Zn–P–Zn 90 to 180°).", "The formation energy is relative to hcp Tm (taken without spin, though weak 5d moments would lower that metal by about 25 meV per atom in r²SCAN with 4f frozen), hcp Zn and black P (measured enthalpies usually start from red P or else from white P, which lies higher).", "The relaxed crystal is itself among the listed phases, one built by analogy with a form of ErZn₃P₃.", "No moments survive from a start with parallel spins.", "The band gap is indirect, from Γ to M. The least direct gap lies at Γ.", "At its size, the gap in r²SCAN is typically 20 to 40% too narrow, by our tests, and can be under half the real one."]}, "run_times": {"relaxation_and_ground_state": ["The learned potential PET-OMat, first guess at the structure, which DFT may not use (14 atoms): 10 s on 4 vCPUs (AMD EPYC).", "Our DFT code, r²SCAN single point, 2 runs (14 atoms): 16 s (200 k-points) and 18 s (72 k-points, spin-polarised) on 4 vCPUs (Intel Xeon).", "Our DFT code, r²SCAN relaxation (14 atoms, 128 k-points, 6 steps): 9 s on 16 vCPUs (Intel Xeon).", "Our DFT code, r²SCAN single point with band energies (14 atoms, 128 k-points, bands at 66 k-points): 11 s on 16 vCPUs (Intel Xeon).", "Our DFT code, r²SCAN single point with band energies (14 atoms, 128 k-points, bands at 8 k-points): 13 s on 4 vCPUs (Intel Xeon).", "Together these used 9.1 vCPU-minutes."]}}